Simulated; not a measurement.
{"formula": "Mg2ZnAs2", "space_group": "Ibam", "property": "orbital make-up of the electronic states", "method": {"name": "r²SCAN, with Löwdin's projections of the states", "program": "our DFT code", "known_error": "In our tests on 61 crystals, our DFT code and VASP agreed within 0.05 eV on a centre and 1 point on a share nine times in ten, but another choice of orbitals often changes a share by 10 to 60% of itself, and typically moves a centre by 0.1 eV, or by 0.3 for an early metal's d and 0.7 for a metal's p."}, "notes": ["Our DFT code projects the states on free atoms' orbitals, made orthogonal by Löwdin's method, and our own script averages over energy, so counts and shares are approximate.", "A shell's centre is the mean energy of the middle 80% of its filled states, over all its element's atoms, and its marks are the means around their 10% and 90% points. Its count includes its share of the bonds, so a formally empty shell has one too.", "In our tests against measurement (in arXiv:1505.05245 and arXiv:2007.11150), r²SCAN put the d states of Zn and Cd 1.6 to 3.2 eV too high.", "Energies are from the valence-band top, and states are counted down to −17 eV. A shell may have gaps between its marks, so its centre is a mean and needn't be a level. Weight in a distant band can pull a mark far out, and the centre too.", "The shares of the highest filled and the lowest empty state are means over any states that are degenerate with them. Those within 0.3 eV can differ, since a flatter band nearby can outweigh that state."], "caution": "Some of these results are doubtful; see the notes after them.", "values": {"filled_shells": {"Zn 3d": {"electrons_per_atom": 10.0, "centre_eV": -7.81, "lower_mark_eV": -8.1, "upper_mark_eV": -7.6}, "As 4s": {"electrons_per_atom": 1.8, "centre_eV": -10.89, "lower_mark_eV": -11.9, "upper_mark_eV": -6.5}, "As 4p": {"electrons_per_atom": 4.8, "centre_eV": -2.74, "lower_mark_eV": -5.4, "upper_mark_eV": -0.8}}, "shares_within_0.3_eV_of_the_valence_band_top_percent": {"As 4p": 92, "Zn 3d": 2, "As 4s": 1, "the rest": 5}, "shares_within_0.3_eV_of_the_conduction_band_bottom_percent": {"As 4p": 15, "As 4s": 4, "Zn 3d": 2, "the rest": 80}, "shares_of_the_highest_filled_state_percent": {"As 4p": 95, "Zn 3d": 2, "the rest": 3}, "shares_of_the_lowest_empty_state_percent": {"As 4p": 13, "As 4s": 6, "Zn 3d": 2, "the rest": 79}}, "structure": {"cell": {"a": 6.477, "b": 11.012, "c": 5.532}, "sites": [["Mg", "8j", 0.1549, 0.368, 0], ["Zn", "4a", 0, 0, 0.25], ["As", "8j", 0.242, 0.1299, 0]], "relaxed_in": "r²SCAN", "starting_structure": "a guess, made by putting other elements into another crystal's structure, and relaxing or resizing it with learned potentials"}, "ground_state": {"method": "r²SCAN", "program": "our DFT code", "energy_above_hull_meV_per_atom": 83, "magnetic_order": "none"}, "notes_on_the_results": {"notes": ["The rest of the states lies in shells that aren't named, such as most elements' outer s, or in no orbital, as between the atoms. At the conduction-band bottom it is so large that the named shells are a poor description. Most metals' empty p shells aren't projected on, so their neighbours' counts and shares take in part of that weight.", "The remaining notes are on the crystal's structure and ground state.", "Another structure of this formula, one from the Materials Project in space group P3m1, lies 74 meV per atom below the crystal.", "In r²SCAN, a gap as narrow as this crystal's is often half the real one, or less."]}, "run_times": {"this_property": ["Our DFT code, r²SCAN single point with density of states (10 atoms, 6×6×6 k-mesh, 11×11×11 k-mesh for the density of states): 25 s on 16 vCPUs (AMD EPYC)."]}}